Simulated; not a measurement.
{"formula": "BaCaNi3Ge2", "space_group": "Pmma", "property": "relaxed structure and formation energy", "method": {"name": "r²SCAN", "program": "dft", "known_error": "On alloys and other crystals with few anions or none in our tests, it missed measured formation enthalpies by 0.05 eV per atom and volumes by 1.5% on average. Its competing phases and elements may have used any of our builds. Put on one zero, their energies agreed within 0.13 meV per atom in nine of ten, but about one magnetic run in fifty ended in another state."}, "notes": ["A learned potential took the relaxation's first steps, and DFT finished it. No distortion of lower symmetry was looked for, except any that an order of spins or orbitals brings, so the crystal may be unstable against one.", "The hull is built from a list of measured and predicted phases of these elements, in the same method. Most of those were relaxed by a learned potential and then loosely by DFT, which in a few left the potential's cell as it was.", "In our tests the cohesive energies of 22 transition metals missed by 0.4 eV per atom on average, and a compound carries its elements' errors in proportion.", "The states at the Fermi level are averaged over about 0.1 eV.", "A label such as Ni1 counts that element's sites, in the structure's order.", "Our list of phases has no other structure of this formula, so none was compared."], "structure": {"cell": {"a": 9.476, "b": 4.041, "c": 7.318}, "sites": [["Ba", "2a", 0, 0, 0], ["Ca", "2f", 0.25, 0.5, 0.3384], ["Ni", "2e", 0.25, 0, 0.6584], ["Ni", "4j", 0.0744, 0.5, 0.637], ["Ge", "2c", 0, 0, 0.5], ["Ge", "2f", 0.25, 0.5, 0.8548]], "relaxed_in": "r²SCAN", "before_relaxation": {"source": "a calculated one, made by putting other elements into a structure from the Materials Project or the Crystallography Open Database and relaxing it with the learned potential PET-OMat", "space_group": "Pmma", "cell": {"a": 9.526, "b": 4.062, "c": 7.408}, "sites": [["Ba", "2a", 0, 0, 0], ["Ca", "2f", 0.25, 0.5, 0.3404], ["Ni", "2e", 0.25, 0, 0.6607], ["Ni", "4j", 0.0743, 0.5, 0.6388], ["Ge", "2c", 0, 0, 0.5], ["Ge", "2f", 0.25, 0.5, 0.8577]]}}, "values": {"formation_energy_eV_per_atom": -0.448, "energy_above_hull_meV_per_atom": 44, "cohesive_energy_eV_per_atom": 4.14, "band_gap_eV": 0.0, "states_at_fermi_level_per_eV_per_atom": 0.54, "unenhanced_sommerfeld_coefficient_mJ_per_K2_per_mol_of_atoms": 1.27, "density_g_per_cm3": 5.91, "volume_Å3_per_atom": 20.01, "magnetic_order": "none", "dimensions_of_bonding": 3, "is_polar": false, "nearest_neighbours_Å": {"Ni–Ge": 2.3, "Ca–Ni": 2.75, "Ba–Ge": 3.29}, "neighbours": {"Ba": "6 Ge (4 at 3.29 and 2 at 3.66 Å), 6 Ni (4 at 3.41 and 2 at 3.44 Å), 4 Ca at 3.98 Å and 2 Ba at 4.04 Å", "Ca": "6 Ni (2 at 2.75, 2 at 3.08 and 2 at 3.09 Å, the nearest two 75° apart), 6 Ge (4 at 3.33, 1 at 3.54 and 1 at 3.78 Å) and 4 Ba at 3.98 Å", "Ni1": "4 Ge (2 at 2.48 and 2 at 2.64 Å), 4 Ni at 2.62 Å, 2 Ca at 3.09 Å and 2 Ba at 3.44 Å", "Ni2": "3 Ge (1 at 2.30 and 2 at 2.36 Å), 3 Ni (1 at 2.45 and 2 at 2.62 Å), 2 Ca at 2.75 and 3.08 Å and 2 Ba at 3.41 Å [1 more Ni at 3.33 Å]", "Ge1": "6 Ni (4 at 2.36 and 2 at 2.64 Å), 4 Ca at 3.33 Å and 2 Ba at 3.66 Å", "Ge2": "4 Ni (2 at 2.30 and 2 at 2.48 Å), 4 Ba at 3.29 Å and 1 Ca at 3.54 Å [1 more Ca at 3.78 Å]"}, "lowest_mixture_of_other_formulas": [{"formula": "BaNiGe", "space_group": "Pnma", "share_of_atoms": 0.429, "formation_energy_eV_per_atom": -0.548}, {"formula": "Ca2Ni3Ge2", "space_group": "Pmma", "share_of_atoms": 0.4, "formation_energy_eV_per_atom": -0.512, "structure_is_from": "the Materials Project"}, {"formula": "CaNi4Ge", "space_group": "Cmmm", "share_of_atoms": 0.171, "formation_energy_eV_per_atom": -0.305, "structure_is_by_analogy": true}], "energy_above_that_mixture_meV_per_atom": 44}, "notes_on_the_results": {"notes": ["The formation energy is relative to bcc Ba, fcc Ca, ferromagnetic fcc Ni and diamond Ge.", "No lower state came from starting with parallel or opposed spins. The first, coarse run had moments, which died in the relaxation."]}, "run_times": {"relaxation_and_ground_state": ["The learned potential PET-OMat, first guess at the structure, which DFT may not use (14 atoms): 11 s on 4 vCPUs (Intel Xeon).", "r²SCAN single point, 8 runs (14 atoms): from 16 s (120 k-points, light settings) to 63 s (120 k-points, spin-polarised, light settings) on 4 vCPUs (AMD EPYC), summing to 3.8 min.", "r²SCAN single point, 5 runs: from 12 s (14 atoms, 320 k-points) to 35 s (28 atoms, 60 k-points, spin-polarised, light settings) on 16 vCPUs (AMD EPYC), summing to 2.1 min.", "r²SCAN relaxation, 3 runs (14 atoms): from 19 s (320 k-points, 3 steps) to 25 s (144 k-points, spin-polarised, 5 steps) on 16 vCPUs (AMD EPYC), summing to 68 s.", "r²SCAN single point with band energies (14 atoms, 168 k-points, bands at 158 k-points): 15 s on 16 vCPUs (AMD EPYC).", "Together these used 72 vCPU-minutes."]}}